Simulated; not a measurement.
{"series": "Ions by the loss of H from SnH₃₋ₙ(NH2)ₙ, in the gas", "what_changes": "the number of H ligands that NH2 replaces, n", "about": "These values are gathered from the members' own records, and the series may have further members that aren't given here. A pair of members is compared in the methods that have both. The methods disagree on it if two put it in opposite orders, each by more than any stated margin, and it's otherwise too close to tell if one is within that margin. Signs are counted likewise. A percentage is null where the mean size is within the margin. Agreement between methods doesn't show that they're right.", "quantities": [{"quantity": "the threshold at 0 K of dissociative attachment, with the electron on what is lost, in eV", "methods_and_checks": ["A threshold is the least energy that an electron has to bring for the parts at rest, with no barrier or resonance calculated, and a negative one means that the step gives out energy. Single points in PySCF, in a triple-zeta basis with diffuse functions (quadruple zeta for CCSD(T)), on ωB97X-D3(BJ) structures, with a shared spin–orbit shift and, unless the value is vertical, zero-point energy. A member may never have been made. Each ion has the lowest form that any start reached. Other isomers weren't searched for, and may lie lower. Thresholds of attachment aren't checked against measurements."], "members": [{"member": "e⁻ + SnH3 → SnH2 + H⁻", "ωB97M-V": 1.27, "PBE0-D3(BJ)": 1.45, "r²SCAN-D4": 1.48, "B2GP-PLYP-D3(BJ)": 1.43, "CCSD(T)": 1.29}, {"member": "e⁻ + SnH2(NH2) → SnH(NH2) + H⁻", "ωB97M-V": 0.73, "PBE0-D3(BJ)": 0.91, "r²SCAN-D4": 0.91, "B2GP-PLYP-D3(BJ)": 0.85, "CCSD(T)": 0.72}, {"member": "e⁻ + SnH(NH2)2 → Sn(NH2)2 + H⁻", "ωB97M-V": 0.28, "PBE0-D3(BJ)": 0.49, "r²SCAN-D4": 0.49, "B2GP-PLYP-D3(BJ)": 0.4, "CCSD(T)": 0.29}], "agreement": {"margin": 0.05, "all methods": {"on_each_member's_sign": {"agree": 3, "disagree": 0}, "on_each_pair's_order": {"agree": 3, "disagree": 0}}, "PBE0-D3(BJ) against ωB97M-V": {"on_each_member's_sign": {"agree": 3, "disagree": 0}, "on_each_pair's_order": {"agree": 3, "disagree": 0}, "mean_difference": 0.19, "mean_absolute_difference_as_percent_of_the_mean_size": 25.0, "mean_absolute_difference_in_changes_between_members_as_percent_of_their_mean_size": 3.0}, "r²SCAN-D4 against ωB97M-V": {"on_each_member's_sign": {"agree": 3, "disagree": 0}, "on_each_pair's_order": {"agree": 3, "disagree": 0}, "mean_difference": 0.2, "mean_absolute_difference_as_percent_of_the_mean_size": 26.3, "mean_absolute_difference_in_changes_between_members_as_percent_of_their_mean_size": 3.0}, "B2GP-PLYP-D3(BJ) against ωB97M-V": {"on_each_member's_sign": {"agree": 3, "disagree": 0}, "on_each_pair's_order": {"agree": 3, "disagree": 0}, "mean_difference": 0.133, "mean_absolute_difference_as_percent_of_the_mean_size": 17.5, "mean_absolute_difference_in_changes_between_members_as_percent_of_their_mean_size": 4.0}, "CCSD(T) against ωB97M-V": {"on_each_member's_sign": {"agree": 3, "disagree": 0}, "on_each_pair's_order": {"agree": 3, "disagree": 0}, "mean_difference": 0.00667, "mean_absolute_difference_as_percent_of_the_mean_size": 1.8, "mean_absolute_difference_in_changes_between_members_as_percent_of_their_mean_size": 3.0}}}, {"quantity": "the threshold at 0 K of dissociative ionisation, in eV", "methods_and_checks": ["A threshold is the least energy that an electron has to bring for the parts at rest, with no barrier or resonance calculated, and a negative one means that the step gives out energy. Single points in PySCF, in a triple-zeta basis with diffuse functions (quadruple zeta for CCSD(T)), on ωB97X-D3(BJ) structures, with a shared spin–orbit shift and, unless the value is vertical, zero-point energy. A member may never have been made. Each ion has the lowest form that any start reached. Other isomers weren't searched for, and may lie lower. The check that follows covers only the members that are marked as within it. On 16 measured thresholds of dissociative ionisation (of halomethanes, three hydrides and three carbonyls), ωB97M-V is off by a mean of 0.25 eV (2.1%), which passes the limit of 3% that was set beforehand, as do its trends."], "members": [{"member": "e⁻ + SnH3 → SnH2⁺ (as loosely held pieces) + H + 2 e⁻", "note": "SnH2⁺ has 2 stretched or broken Sn–H bonds (2.47 Å) and 1 new H–H contact at a bonding distance (0.76 Å). Without the long bonds, its pieces are Sn (Hirshfeld charge +0.86) and H2 (Hirshfeld charge +0.14). So this value isn't comparable with an intact ion's.", "ωB97M-V": 9.75, "PBE0-D3(BJ)": 9.78, "r²SCAN-D4": 9.97, "B2GP-PLYP-D3(BJ)": 9.56, "CCSD(T)": 9.76}, {"member": "e⁻ + SnH2(NH2) → SnH(NH2)⁺ + H + 2 e⁻", "ωB97M-V": 9.98, "PBE0-D3(BJ)": 9.91, "r²SCAN-D4": 9.99, "B2GP-PLYP-D3(BJ)": 9.85, "CCSD(T)": 10.0}, {"member": "e⁻ + SnH(NH2)2 → Sn(NH2)2⁺ + H + 2 e⁻", "ωB97M-V": 9.54, "PBE0-D3(BJ)": 9.43, "r²SCAN-D4": 9.47, "B2GP-PLYP-D3(BJ)": 9.36, "CCSD(T)": 9.54}], "agreement": {"margin": 0.05, "all methods": {"on_each_member's_sign": {"agree": 3, "disagree": 0}, "on_each_pair's_order": {"agree": 2, "disagree": 0, "too_close_to_tell": 1}}, "PBE0-D3(BJ) against ωB97M-V": {"on_each_member's_sign": {"agree": 3, "disagree": 0}, "on_each_pair's_order": {"agree": 3, "disagree": 0}, "mean_difference": -0.05, "mean_absolute_difference_as_percent_of_the_mean_size": 0.7, "mean_absolute_difference_in_changes_between_members_as_percent_of_their_mean_size": 31.8}, "r²SCAN-D4 against ωB97M-V": {"on_each_member's_sign": {"agree": 3, "disagree": 0}, "on_each_pair's_order": {"agree": 2, "disagree": 0, "too_close_to_tell": 1}, "mean_difference": 0.0533, "mean_absolute_difference_as_percent_of_the_mean_size": 1.0, "mean_absolute_difference_in_changes_between_members_as_percent_of_their_mean_size": 65.9}, "B2GP-PLYP-D3(BJ) against ωB97M-V": {"on_each_member's_sign": {"agree": 3, "disagree": 0}, "on_each_pair's_order": {"agree": 3, "disagree": 0}, "mean_difference": -0.167, "mean_absolute_difference_as_percent_of_the_mean_size": 1.7, "mean_absolute_difference_in_changes_between_members_as_percent_of_their_mean_size": 13.6}, "CCSD(T) against ωB97M-V": {"on_each_member's_sign": {"agree": 3, "disagree": 0}, "on_each_pair's_order": {"agree": 3, "disagree": 0}, "mean_difference": 0.01, "mean_absolute_difference_as_percent_of_the_mean_size": 0.1, "mean_absolute_difference_in_changes_between_members_as_percent_of_their_mean_size": 4.5}}}, {"quantity": "the threshold at 0 K of dissociative attachment, with the electron on what remains, in eV", "methods_and_checks": ["A threshold is the least energy that an electron has to bring for the parts at rest, with no barrier or resonance calculated, and a negative one means that the step gives out energy. Single points in PySCF, in a triple-zeta basis with diffuse functions (quadruple zeta for CCSD(T)), on ωB97X-D3(BJ) structures, with a shared spin–orbit shift and, unless the value is vertical, zero-point energy. A member may never have been made. Each ion has the lowest form that any start reached. Other isomers weren't searched for, and may lie lower. Thresholds of attachment aren't checked against measurements."], "members": [{"member": "e⁻ + SnH3 → SnH2⁻ + H", "ωB97M-V": 0.9, "PBE0-D3(BJ)": 0.8, "r²SCAN-D4": 0.81, "B2GP-PLYP-D3(BJ)": 0.83, "CCSD(T)": 0.84}, {"member": "e⁻ + SnH2(NH2) → SnH(NH2)⁻ + H", "ωB97M-V": 1.0, "PBE0-D3(BJ)": 0.93, "r²SCAN-D4": 0.96, "B2GP-PLYP-D3(BJ)": 0.91, "CCSD(T)": 0.93}, {"member": "e⁻ + SnH(NH2)2 → Sn(NH2)2⁻ + H", "ωB97M-V": 0.98, "PBE0-D3(BJ)": 0.93, "r²SCAN-D4": 0.98, "B2GP-PLYP-D3(BJ)": 0.87, "CCSD(T)": 0.9}], "agreement": {"margin": 0.05, "all methods": {"on_each_member's_sign": {"agree": 3, "disagree": 0}, "on_each_pair's_order": {"agree": 1, "disagree": 0, "too_close_to_tell": 2}}, "PBE0-D3(BJ) against ωB97M-V": {"on_each_member's_sign": {"agree": 3, "disagree": 0}, "on_each_pair's_order": {"agree": 2, "disagree": 0, "too_close_to_tell": 1}, "mean_difference": -0.0733, "mean_absolute_difference_as_percent_of_the_mean_size": 7.6, "mean_absolute_difference_in_changes_between_members_as_percent_of_their_mean_size": 50.0}, "r²SCAN-D4 against ωB97M-V": {"on_each_member's_sign": {"agree": 3, "disagree": 0}, "on_each_pair's_order": {"agree": 2, "disagree": 0, "too_close_to_tell": 1}, "mean_difference": -0.0433, "mean_absolute_difference_as_percent_of_the_mean_size": 4.5, "mean_absolute_difference_in_changes_between_members_as_percent_of_their_mean_size": 90.0}, "B2GP-PLYP-D3(BJ) against ωB97M-V": {"on_each_member's_sign": {"agree": 3, "disagree": 0}, "on_each_pair's_order": {"agree": 1, "disagree": 0, "too_close_to_tell": 2}, "mean_difference": -0.09, "mean_absolute_difference_as_percent_of_the_mean_size": 9.4, "mean_absolute_difference_in_changes_between_members_as_percent_of_their_mean_size": 40.0}, "CCSD(T) against ωB97M-V": {"on_each_member's_sign": {"agree": 3, "disagree": 0}, "on_each_pair's_order": {"agree": 2, "disagree": 0, "too_close_to_tell": 1}, "mean_difference": -0.07, "mean_absolute_difference_as_percent_of_the_mean_size": 7.3, "mean_absolute_difference_in_changes_between_members_as_percent_of_their_mean_size": 20.0}}}]}